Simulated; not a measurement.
{"series": "Selective deposition: Mo(C₆H₆)₂ [bis(benzene)molybdenum], after each inhibitor, on two surfaces. The first is bare W(110), and the second is amorphous Si₃N₄ with 4.3 NH₂ and 4.3 NH per nm²", "what_changes": "the inhibitor", "about": "These values are gathered from the members' own records, and the series may have further members that aren't given here. A pair of members is compared in the methods that have both. The methods disagree on it if two put it in opposite orders, each by more than any stated margin, and it's otherwise too close to tell if one is within that margin. Signs are counted likewise. A percentage is null where the mean size is within the margin. Agreement between methods doesn't show that they're right.", "quantities": [{"quantity": "the inhibitor's binding energy on the first clean surface less that on the second, in eV, which is negative where the first binds it more strongly", "methods_and_checks": ["Plane-wave PAW DFT, on periodic slabs. Learned potentials quenched any glass and proposed the poses and paths, and r²SCAN+rVV10 refined the lowest, so it gives the structures, bond lengths and charges. The other functionals' energies are single points on those structures, with hybrids only where the slab has a gap. A lower pose or path may exist, and only a few sorts of first reaction were searched. This method's transition states missed our check against measurements: r²SCAN+rVV10 put 18 of 19, mostly of small molecules on silicon and metals, lower against the gas than experiments do, and was off by 0.38 eV on average (76% of their mean size, or 3.7 decades in a rate at 250 °C), and rev-vdW-DF2 by 0.30 eV (59%). A second check judged r²SCAN+rVV10's mean errors by pass marks that we fixed beforehand. Its measurements are mostly of small molecules, and its desorptions mostly of weakly bound ones, near 200 K. The 55 free-energy barriers to desorption from metals were 22% off, mostly too high, which passes, but is no better than guessing one value for all (rev-vdW-DF2 was 30% off, mostly too low, and misses). Without Au and Ag r²SCAN+rVV10's error is 32%, which would miss. The 31 on bare oxides and graphite were 18% off, which passes (rev-vdW-DF2 was 29% off, and misses). The 20 prefactors of desorption were 1.5 decades off, mostly too high, which only just passes, but is no better than guessing one value for all. The 16 free-energy barriers to a first reaction on metals were 26% off, mostly too low, which misses (rev-vdW-DF2 was 26% off, mostly too low, and misses). The 14 free-energy barriers to a layer's decomposition on metals were 51% off, mostly too high, which misses, and is no better than guessing one value for all (rev-vdW-DF2 was 50% off, and misses). The worst was four times too high, in a perfect layer that left its fragments no free site, and 3 more layers gave no value. The 10 chances that a precursor reacts at a collision were 4.2 decades off, too high in 8, which misses, and is no better than guessing one value for all (rev-vdW-DF2 was 4.0 decades off, too high in 8, and misses). About half of those references are our estimates from the dose that saturates a face, whereas the calculation is for its best site. The 12 chances that H₂ or CH₄ reacts at a collision with a metal were 1.6 decades off, too high in 12, which passes (rev-vdW-DF2 was 1.0 decades off, too high in 10, and passes). The 43 full layers' densities were 27% off, which misses. On metals the outcome was right for 42 of 43 molecules that react on heating, and 18 of 27 that leave whole, which misses. Another 5 of its slowest cases hadn't ended. No rate was checked for a precursor of Mo, Ru or Hf, on a native oxide, or for any precursor on a layer. These are calculated steps on ideal slabs, and no forecast of whether or where a film grows, even where the methods agree. A rule that we built on such steps called 22 of 50 published cases of selective deposition rightly (44%), where always saying “no selectivity” gets 25."], "members": [{"member": "AcOH [acetic acid]", "note": "Its binding on W(110) has these doubts. The bound molecule has a bond far longer than in the gas (C–O, by 21%), so it's only loosely called whole.", "r²SCAN+rVV10": -1.1, "rev-vdW-DF2": -0.89, "optB88-vdW": -0.79}, {"member": "BuSH [butanethiol]", "r²SCAN+rVV10": -1.39, "rev-vdW-DF2": -1.16, "optB88-vdW": -0.95}, {"member": "Hacac [acetylacetone (enol)]", "r²SCAN+rVV10": -2.4, "rev-vdW-DF2": -1.94, "optB88-vdW": -1.57}, {"member": "SiMe₂(NMe₂)₂ [bis(dimethylamino)dimethylsilane]", "r²SCAN+rVV10": -1.19, "rev-vdW-DF2": -0.94, "optB88-vdW": -0.69}, {"member": "SiMe₃(NMe₂) [(dimethylamino)trimethylsilane]", "r²SCAN+rVV10": -0.67, "rev-vdW-DF2": -0.47, "optB88-vdW": -0.28}, {"member": "aniline", "r²SCAN+rVV10": -2.79, "rev-vdW-DF2": -2.38, "optB88-vdW": -1.93}], "agreement": {"margin": 0.05, "all methods": {"on_each_member's_sign": {"agree": 6, "disagree": 0}, "on_each_pair's_order": {"agree": 14, "disagree": 1}}, "rev-vdW-DF2 against r²SCAN+rVV10": {"on_each_member's_sign": {"agree": 6, "disagree": 0}, "on_each_pair's_order": {"agree": 14, "disagree": 0, "too_close_to_tell": 1}, "mean_difference": 0.293, "mean_absolute_difference_as_percent_of_the_mean_size": 18.4, "mean_absolute_difference_in_changes_between_members_as_percent_of_their_mean_size": 13.1}, "optB88-vdW against r²SCAN+rVV10": {"on_each_member's_sign": {"agree": 6, "disagree": 0}, "on_each_pair's_order": {"agree": 14, "disagree": 1}, "mean_difference": 0.555, "mean_absolute_difference_as_percent_of_the_mean_size": 34.9, "mean_absolute_difference_in_changes_between_members_as_percent_of_their_mean_size": 28.1}}}]}